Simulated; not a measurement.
{"formula": "Sr7Mn4O13", "space_group": "P2_1/c", "property": "band gap and magnetic moments under pressure", "method": {"name": "r²SCAN+U (U = 1.7 eV on Mn), from cells of slightly less and more volume with the shape and atoms relaxed, at 0 K", "program": "dft", "known_error": "In our tests of r²SCAN on nine mostly stiff crystals without moments, the gap's dE/d ln V was on average 1.0 eV from the measured one and its dE/dP 7 meV per GPa, though a soft crystal's error per GPa can be many times that, and those tests say nothing of a magnet's slopes."}, "notes": ["The remaining notes are on the crystal's structure and ground state.", "In our tests on oxides, the gap in r²SCAN with a U missed measured ones by 0.5 eV on average, and was about as often too wide as too narrow.", "r²SCAN+U can choose the wrong magnetic order, or give one to a crystal that really has none."], "caution": "Some of these results are doubtful; see the notes after them.", "values": {"gap_slope_with_pressure_meV_per_GPa": 9.9, "gap_slope_with_log_volume_eV": -0.88, "least_direct_gap_slope_with_log_volume_eV": -0.85, "log_moment_slope_with_log_volume": 0.22, "hydrostatic_bulk_modulus_GPa": 89.3}, "structure": {"cell": {"a": 6.864, "b": 9.801, "c": 10.085, "beta": 94.28}, "sites": [["Sr", "2a", 0, 0, 0], ["Sr", "4e", 0.1634, 0.1407, 0.3017], ["Sr", "4e", 0.336, 0.011, 0.6616], ["Sr", "4e", 0.4938, 0.1782, 0.0372], ["Mn", "4e", 0.0747, 0.6649, 0.9236], ["Mn", "4e", 0.2688, 0.6768, 0.7203], ["O", "2c", 0, 0, 0.5], ["O", "4e", 0.0046, 0.6064, 0.7275], ["O", "4e", 0.1608, 0.2461, 0.544], ["O", "4e", 0.1727, 0.6733, 0.3331], ["O", "4e", 0.3386, 0.5904, 0.9157], ["O", "4e", 0.3453, 0.5281, 0.6222], ["O", "4e", 0.4974, 0.2284, 0.2993]], "relaxed_in": "r²SCAN+U (U = 1.7 eV on Mn)", "starting_structure": "a calculated one from the Materials Project"}, "ground_state": {"method": "r²SCAN+U", "program": "dft", "energy_above_hull_meV_per_atom": 25, "band_gap_eV": 2.45, "magnetic_order": "antiferromagnetic"}, "notes_on_the_results": {"notes": ["With 2% less and more volume (steps of 0.02 in ln V), and the shape and atoms relaxed, in the same magnetic order, the pressure changes by +1.87 and −1.70 GPa, which is a bulk modulus of 89.3 GPa. Each 1% of volume changes a by 0.23%, b by 0.35% and c by 0.41%, and the angles too.", "The r²SCAN+U gap changes by +16 meV when squeezed and by −19 meV when stretched, so dE/d ln V is −0.88 eV and dE/dP is 9.9 meV per GPa.", "The least direct gap changes by +15 meV when squeezed and by −19 meV when stretched, so its dE/d ln V is −0.85 eV and its dE/dP is 9.5 meV per GPa.", "The integral of the spin density's size, which is 0.68 μB per atom, changes by −0.45% when squeezed and by +0.43% when stretched, so d ln m/d ln V is 0.22.", "A slope of under 1 eV in the volume is within the method's error, so even its sign is unsure."]}, "run_times": {"this_property": ["r²SCAN+U relaxation in a fixed cell, 7 runs (48 atoms, 60 k-points, spin-polarised): from 2.3 min (3 steps) to 3.7 min (5 steps) on 16 vCPUs (AMD EPYC), summing to 21 min.", "r²SCAN+U single point with band energies, 3 runs (48 atoms, 60 k-points, bands at 58 k-points, spin-polarised): 2.6 to 3.1 min each on 16 vCPUs (AMD EPYC), summing to 8.4 min.", "Together these used 7.8 vCPU-hours."]}}